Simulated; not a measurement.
{"formula": "Co2TiSn", "space_group": "Fm-3m", "property": "an error bar on a formation energy", "method": {"name": "BEEF-vdW's ensemble, starting from the crystal as relaxed in r²SCAN", "program": "VASP 6.6.1", "settings": {"compare": "elements"}, "run_in": "BEEF-vdW", "as_run": ["Energies in BEEF-vdW, by VASP. Each spread is one standard deviation over its ensemble of functionals, with the structures and densities held.", "The crystal was relaxed again in BEEF-vdW, from its ground state's magnetic order, and its volume grew by 2.7%."], "by_quantity": ["formation energy: BEEF-vdW, with its ensemble's spread"], "in_general": "The crystal, its elements and competing phases are relaxed in BEEF-vdW, a trained functional with an ensemble of variants (Wellendorff et al., 2012). Of our 124 nonmagnetic compounds, 65% had a measured enthalpy within one spread. BEEF-vdW's formation enthalpies were 0.18 eV per atom too shallow for insulators, 0.12 for carbides, nitrides and borides, and about right for intermetallics. The spread misses errors that all variants share, as in NiO. VASP gives the energies, their parts, forces and stresses, and ASE makes the ensemble's members from the parts. Our own scripts step the structures to their minima, take differences between phases, and work out the members' spread and shares."}, "notes": ["Energies in BEEF-vdW, by VASP. Each spread is one standard deviation over its ensemble of functionals, with the structures and densities held.", "It wasn't set against any competing phase.", "All the ensemble's functionals are GGAs, so its spread leaves out what a U or exact exchange would do to d or f electrons with moments. Our 124 test compounds had no moments."], "values": {"formation_energy_in_BEEF-vdW_in_eV_per_atom": -0.349, "spread_of_the_formation_energy_over_BEEF-vdW's_ensemble_in_eV_per_atom": 0.088}, "structure": {"cell": {"a": 6.056}, "sites": [["Co", "8c", 0.25, 0.25, 0.25], ["Ti", "4a", 0, 0, 0], ["Sn", "4b", 0.5, 0.5, 0.5]], "relaxed_in": "r²SCAN", "starting_structure": "a measured one from the Crystallography Open Database"}, "notes_on_the_results": {"notes": ["The crystal was relaxed again in BEEF-vdW, from its ground state's magnetic order, and its volume grew by 2.7%.", "Formation energy: −0.349 eV per atom, with a spread of 0.088, from ferromagnetic hcp Co (space group P6_3/mmc), hcp Ti (space group P6_3/mmc) and grey Sn (space group Fd-3m)."], "on_the_method": {"uncertainty_of_the_calculation": {"formation energy": "0.09 eV per atom"}}}, "run_times": {"this_calculation": ["VASP, BEEF-vdW single point (4 atoms, 5×5×5 k-mesh, spin-polarised, light settings): 20 s on 16 vCPUs (Intel Xeon).", "The learned potential PET-OMat, finite-difference Hessian to precondition DFT's relaxation, 2 runs (4 atoms): 8 to 9 s each on 4 vCPUs (AMD EPYC).", "VASP, BEEF-vdW relaxation, 2 runs (4 atoms, spin-polarised, 3 steps): 1.7 min (7×7×7 k-mesh) and 4.5 min (12×12×12 k-mesh) on 16 vCPUs.", "VASP, BEEF-vdW single point with its error ensemble, 4 runs: from 30 s (2 atoms, 3,888 k-points) to 96 s (4 atoms, 12×12×12 k-mesh, spin-polarised) on 16 vCPUs (AMD EPYC), summing to 3.6 min.", "Together these used 2.7 vCPU-hours."]}}